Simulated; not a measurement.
{"formula": "La3CBi", "space_group": "Pm-3m", "property": "plasma frequency and Fermi velocity", "method": {"name": "r²SCAN+rVV10", "program": "The DFT code and BoltzTraP2 26.3.1", "known_error": "In our tests on 28 metals, its plasma frequencies missed the measured ones by 13% in the median and were mostly too high, most of all in the magnets Fe and FeSn, at 1.7 and 2.6 times the measured."}, "notes": ["BoltzTraP2 interpolated the bands from 70 irreducible k-points. The sums over the Fermi surface are at 300 K, without spin–orbit coupling. The plasma frequency is Drude's, unscreened. All electrons are taken to have one mean free path λ, which isn't calculated. Correlations that make electrons heavier are left out."], "caution": "The crystal's structure or ground state is in some doubt; see the notes after the results.", "values": {"plasma_frequency_eV": 4.21, "rms_fermi_velocity_1e5_m_per_s": 5.13, "resistivity_times_mean_free_path_1e-16_ohm_m2": 14.6}, "structure": {"cell": {"a": 5.2}, "sites": [["La", "3c", 0, 0.5, 0.5], ["C", "1b", 0.5, 0.5, 0.5], ["Bi", "1a", 0, 0, 0]], "relaxed_in": "r²SCAN+rVV10", "starting_structure": "a calculated one from the Alexandria database"}, "ground_state": {"method": "r²SCAN+rVV10", "program": "dft", "energy_above_hull_meV_per_atom": 18, "magnetic_order": "none"}, "notes_on_the_results": {"notes": ["On their own k-mesh, these sums have 0.72 states per eV and atom at the Fermi level.", "The remaining notes are on the crystal's structure and ground state.", "The crystal lies 18 meV per atom above another structure of this formula, one built by analogy with a form of La₃HgC, in space group Pnma."]}, "run_times": {"this_property": ["r²SCAN+rVV10 single point with band energies, 2 runs (5 atoms, 500 k-points): 9 s (bands at 28 k-points) and 11 s (bands at 70 k-points) on 4 vCPUs (Intel Xeon).", "r²SCAN+rVV10 single point with band energies (5 atoms, 500 k-points, bands at 320 k-points): 8 s on 16 vCPUs (AMD EPYC).", "BoltzTraP2, band interpolation and Boltzmann transport, 2 runs (5 atoms, 6 bands): 4 s (28 irreducible k-points) and 4 s (70 irreducible k-points) on 4 vCPUs (AMD EPYC).", "Together these used 4.0 vCPU-minutes."]}}